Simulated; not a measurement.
{"formula": "AgInGeTe4", "space_group": "I-4", "property": "point defect", "of": {"defect": "Ge on In's site"}, "method": {"name": "HSE06 supercell at one k-point, with the atoms held where r²SCAN+rVV10 left them after a search in PBEsol, and corrected for its size", "program": "VASP 6.6.1, with our DFT code for the band gap and the permittivities, and pydefect 0.10.1 for the correction"}, "notes": ["Charges from +1 to −1 were calculated, in a supercell of 56 atoms whose images lie 12.3 Å apart. There, at one mean-value k-point, away from Γ, VASP relaxed eleven defect structures with PBEsol, and then, with r²SCAN+rVV10, the best at each charge that the defect held. A relaxation stops, often at its first step in the second functional, once it is predicted to gain under 4 meV more in the first or 8 meV in the second, and that gain is counted. One that runs out of steps may have up to 50 meV left. The size correction (after Kumagai and Oba) uses a static permittivity of 13.3 to 14.3 by axis.", "Only the nearest neighbours are listed, so longer bonds may be left out.", "The remaining notes are on the crystal's structure and ground state.", "r²SCAN+rVV10 puts Cu's and Ag's filled d levels too high, so such a compound's gap is typically 0.6 to 1.1 eV too narrow, and can close.", "With spin–orbit coupling a gap in r²SCAN+rVV10 is usually too narrow, so it needn't be nearer the real one than the gap without."], "caution": "Some of these results are doubtful; see the notes after them.", "structure": {"cell": {"a": 6.145, "c": 11.901}, "sites": [["Ag", "2a", 0, 0, 0], ["In", "2c", 0, 0.5, 0.25], ["Ge", "2b", 0, 0, 0.5], ["Te", "8g", 0.2054, 0.2677, 0.6329]], "relaxed_in": "r²SCAN+rVV10", "starting_structure": "a guess, made by putting other elements into another crystal's structure, and relaxing or resizing it with learned potentials"}, "values": {"host_band_gap_eV": 1.35, "stable_charges": [1, 0, -1], "transition_levels": [{"charges": "+1/0", "above_valence_band_eV": 0.84, "below_conduction_band_eV": 0.5}, {"charges": "0/-1", "above_valence_band_eV": 0.89, "below_conduction_band_eV": 0.45}]}, "ground_state": {"method": "r²SCAN+rVV10", "program": "our DFT code", "energy_above_hull_meV_per_atom": 0, "magnetic_order": "none"}, "notes_on_the_results": {"notes": ["VASP then ran HSE06 on three of the defect's structures and on the perfect cell, with the atoms held. Those are the states that were stable in r²SCAN or might become so, and the hybrid hasn't tested any other charge. The valence-band top is the perfect cell's highest level, moved by r²SCAN's step from its k-point to the true top, and the gap of 1.3 eV is HSE06's by our DFT code. These values leave out spin–orbit coupling, which narrows the ground state's gap by 0.24 eV.", "As the Fermi level rises through the gap, the defect's charge goes from +1 to 0, then −1. (+1/0) lies 0.84 eV above the valence-band top and 0.50 eV below the conduction-band bottom. (0/−1) lies 0.89 eV above the valence-band top and 0.45 eV below the conduction-band bottom.", "Counting from the valence-band top, the study from r²SCAN+rVV10's energies, in the same gap, has (+1/0) at 0.76 eV; (0/−1) at 0.84 eV.", "At a charge of +1, it has 4 Te at 2.65 Å, where In had 4 Te at 2.82 Å. At a charge of 0, with one unpaired electron and 78% of the atoms' spin on four Te and one Ge, it has 4 Te at 2.73 to 2.79 Å, where In had 4 Te at 2.82 Å. At a charge of −1, it has 4 Te at 2.77 to 2.92 Å, where In had 4 Te at 2.82 Å, and lies 0.4 Å off the site.", "Not every starting structure settled in the search for a distortion that traps an electron at a charge of +1, so a lower state at a charge of 0 may have been missed.", "The charge 0 is stable by only 0.03 eV, which is within this method's error, so it may not be stable at all."], "on_the_method": {"known_error": "This sort of defect wasn't checked systematically, but donors' levels deeper than 0.1 eV were 0.3 eV from measured ones on average, and anion vacancies' 0.5 eV."}}, "run_times": {"this_property": ["Our DFT code, r²SCAN single point, 2 runs (7 atoms): 10 s (4×4×4 k-mesh) and 28 s (200 k-points) on 4 vCPUs (AMD EPYC).", "Our DFT code, r²SCAN single point with band energies, 2 runs (7 atoms, 5×5×5 k-mesh): 14 s (bands at 6 k-points) and 27 s (bands at 87 k-points) on 4 vCPUs (AMD EPYC).", "Our DFT code, HSE06 single point with band energies (7 atoms, 75 k-points, bands at 2 k-points): 72 s on 16 vCPUs (AMD EPYC).", "Our DFT code, HSE06 single point (7 atoms, 75 k-points): 80 s on 16 vCPUs (AMD EPYC).", "Our DFT code, r²SCAN single point with band energies (7 atoms, 75 k-points, bands at 4 k-points): 8 s on 4 vCPUs (AMD EPYC).", "Our DFT code, r²SCAN DFPT Γ-point phonons, permittivity and Born charges with their ground state (7 atoms, 5×5×5 k-mesh, 7×7×7 k-mesh for the density and further k-points of its own for the field's response): 2.8 min on 16 vCPUs (AMD EPYC).", "pydefect, finite-size charge corrections, 12 runs: 2 to 3 s each on 4 vCPUs, summing to 28 s.", "Its runs, timed or not, include those on the perfect crystal, and the semilocal search for the defect's structures."]}}